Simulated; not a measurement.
{"property": "binding of a point defect to a dislocation", "host": "SiC", "host_structure": "4H", "dislocation": "basal 90° Shockley partial", "burgers_vector": "1/3⟨1-100⟩, 1.78 Å long", "line": "⟨11-20⟩", "glide_plane": "(0001)", "core": "C core", "form": "glide set, with the double-period reconstruction", "defect": "O in place of C", "series": ["Substitutes for C, and its vacancy, at the basal 90° Shockley partial (C core; double period) in 4H-SiC, by defect", "O in place of C at the dislocations of 4H-SiC, by dislocation"], "definition": "The defect's energy in the perfect crystal less that at its best place found at the core, each over the same cell without it, so that a positive value means attraction. The defect is defined by the atoms added and removed, and may take any shape. The main value has the Fermi level at the middle of each method's own gap, and on each side the charge that HSE06 makes stable there, among those found. The cores' own bands keep their filling.", "cell": "A periodic cell of 896 atoms, 12.3 Å long along the line, has two straight dislocations of opposite sign, joined by a ribbon of single Shockley stacking fault. Each lies 19 Å from the nearest other, and the cell was strained to cancel its mean stress, except along the line. The two cores are chemically unlike. One dislocation takes the defect.", "method": "Plane-wave PAW DFT in our DFT code, at 0 K, with no vibrations or spin–orbit coupling. Every run has a cutoff of 330 eV (the middle of its fade, and below the program's default for many elements) and Gaussian smearing of 0.01 eV. r²SCAN relaxed the structures, at its own lattice. The values in HSE06 and a dielectric-dependent r²SCAN hybrid (15.1% exact exchange, which is 1/ε∞ in r²SCAN) are single points on those. Each supercell's energy follows our DFT code's search for lower electronic states, magnetic ones included. The reference is a perfect supercell of 896 atoms with the same length along the line. Forces are under 0.02 eV/Å, at the k-point (¼, ¼, ¼). Charged cells have Kumagai and Oba's correction, with r²SCAN's static permittivity (a mean of 10.0), and the two cells are aligned by the potential at the atoms farthest from the cores. A charge counts only where our own test finds its carriers bound to the defect, and not spread through the cell or along a core. A carrier that only a hybrid's own relaxation would trap is missed.", "search": "At the core the learned potential PET-MAD made 66 relaxations, from unlike sites and from random leaps. At each charge of the main search another learned potential relaxed 46 starts. DFT relaxed 25 structures: the lowest of those and some sites picked for their strain or bonding, and at other charges its own lowest and some with a bond opened, and some for their likeness to the crystal's best. The perfect crystal was searched likewise, with 15 in DFT.", "known_errors": "This kind of calculation missed its small check against measurements. In Si, r²SCAN binds neutral O 44% and neutral B 90% more strongly than measured, and neutral Au 53% more weakly, though measurements average over sites. A weaker check of sites, mostly against images of nitride alloys, passed with 9 of 10: in eight cases in GaN, AlN and diamond (four from one experiment) r²SCAN puts the solute on the observed side of the core, as its size alone would, and in GaN it picks the dislocation that gathers more Al, but not the one that gathers more Mg. Binding energies in other hosts, and the charge levels, are unchecked. In 15 repeats, a cell with 1.8 times the atoms changed r²SCAN's binding by 0.025 eV (3%) on average, and by up to 0.08 eV (20%) for a charged dopant in GaAs. In 5, a longer line changed it by 0.016 eV (1%) on average. In 29 random cases, two searches from different seeds, one twice as wide and neither with exchanges of atoms, gave main values within 0.05 eV in 25. For a vacancy and an interstitial in SiC they differed by 0.6 and 0.7 eV (19 and 66%). In 6 cases the energy at some charge differed by over 0.1 eV, so the other charges and the levels are less sure. On 67 bindings in 14 semiconductors, r²SCAN in VASP differed by 0.024 eV (2%) on average, and at most by 0.18 eV (43%), for Cu in InP. That leaves out five in which VASP ended in another spin state, and those in which it gave no value. In 58 tests of r²SCAN, PBEsol and RPBE on small cells, these settings gave forces within 0.5% of those at 600 eV with the default cores.", "charge": {"at_the_core": 0, "in_the_perfect_crystal": 2}, "binding_energy_eV": {"r²SCAN": 3.18, "HSE06": 2.78, "dielectric-dependent r²SCAN hybrid": 3.13}, "agreement": "All find attraction. They span 0.40 eV, or 13% of their mean size.", "by_charge": {"+2": {"r²SCAN at the core": "3 Si at 1.80–1.91 Å, 0.0 μB, and metastable, as freeing carriers to a band gains 0.60 eV", "r²SCAN in the perfect crystal": "4 Si at 2.00–2.03 Å, 0.0 μB"}, "+1": {"r²SCAN at the core": "3 Si at 1.82–1.84 Å, 1.0 μB", "r²SCAN in the perfect crystal": "3 Si at 1.83–1.85 Å, 1.0 μB", "binding_eV": {"r²SCAN": 2.76, "HSE06": 2.61}}, "0": {"r²SCAN at the core": "3 Si at 1.74–1.92 Å, 0.0 μB", "r²SCAN in the perfect crystal": "2 Si at 1.67–1.68 Å, 0.0 μB", "binding_eV": {"r²SCAN": 4.25, "HSE06": 4.09}}, "−1": {"r²SCAN at the core": "3 Si at 1.75–1.91 Å, 1.0 μB", "r²SCAN in the perfect crystal": "not calculated"}, "−2": {"r²SCAN at the core": "3 Si at 1.74–1.88 Å, 0.0 μB, but not stable while the clean core is neutral, so the core itself may hold these carriers", "r²SCAN in the perfect crystal": "leaves electrons in a band"}}, "charge_levels": {"about": "Transitions between the charges that count, in eV above the perfect crystal's valence edge, so with no shallow, hydrogen-like ones. HSE06 has only the charges that r²SCAN makes stable in or near its gap, at the core or in the crystal. The core's are given only within the window in which the clean core stays neutral, as judged by the clean array's bands and by opening a bond to trap two carriers.", "r²SCAN": {"crystal's_gap": 2.61, "in_the_perfect_crystal": {"+2/+1": 1.7, "+1/0": 1.97}, "window": [0.48, 2.4], "at_the_core": {"0/−1": 2.23}, "binding_eV_with_the_Fermi_level_at_the_window's_ends": [1.54, 4.42]}, "HSE06": {"crystal's_gap": 3.14, "in_the_perfect_crystal": {"+2/+1": 2.12, "+1/0": 2.33}, "window": [0.49, 2.91], "at_the_core": {"+1/0": 0.85, "0/−1": 2.87}, "binding_eV_with_the_Fermi_level_at_the_window's_ends": [0.98, 4.15]}}, "by_place": {"about": "r²SCAN's binding at each unlike place that it relaxed, with the charge 0 there and in the perfect crystal. The crystal has hexagonal and cubic sites, and the reference is the lower, so a place of the other sort includes their difference.", "columns": ["x from the core's middle (Å)", "y", "the clean site's volume (% over the crystal's)", "nearest atoms", "binding (eV)"], "rows": [[0.0, -0.2, -4.7, "3 Si at 1.74–1.92 Å", 4.25], [0.0, -0.2, -5.6, "3 Si at 1.73–1.93 Å", 4.25], [-2.6, -0.2, -1.9, "3 Si at 1.74–1.91 Å", 3.95], [-2.7, -0.1, -1.1, "3 Si at 1.78–1.84 Å", 3.54], [0.7, 2.1, 7.7, "2 Si at 1.66 Å", 1.72], [1.6, -2.8, -7.0, "3 Si at 1.77–1.79 Å", 0.39], [-6.8, 9.8, 0.0, "2 Si at 1.68 Å", 0.08, "between the dislocations"]]}, "structures_in_r²SCAN": {"about": "Of the main states. Atoms are given in Å from the guest, with z along the line, and at the core y normal to (0001). The crystal's nearest neighbours are 1.89 Å apart. A Löwdin charge depends on its basis, and suits only a comparison of the two places.", "clean_core": {"period_ang": 6.16, "in_6.16_ang_of_line": {"rings_of_3_4_5_or_7_atoms": {"5": 4, "7": 8}, "atoms_without_their_four_usual_neighbours": {"C bonded to 1 C and 3 Si": 4}}, "shortest_and_longest_bonds_ang": {"Si–C": [1.82, 2.0], "C–C": [1.68, 1.69]}, "least_and_greatest_bond_angle_deg": [92, 136]}, "at_the_core": {"ang_from_the_core's_middle": 0.3, "side": "level with its middle", "clean_site's_Voronoi_volume_percent_over_the_crystal's": -4.7, "clean_site's_neighbours": {"C": 1, "Si": 3}, "electron's_potential_energy_at_the_clean_site_over_the_far_atoms'_eV": -0.82, "nearest_atoms": "3 Si at 1.74–1.92 Å", "ang_off_its_site": 0.87, "host_atoms_that_moved_over_0.3_bonds": 0, "Lowdin_charge_e": -0.73, "moment_added_to_the_cell_muB": 0.0, "atoms": ["O 0.00 0.00 0.00", "Si 0.47 0.85 1.45", "Si 0.03 -1.76 0.00", "Si -0.27 0.78 -1.74", "C -2.17 0.26 -1.40", "C 2.20 0.23 -1.54", "C -0.61 0.11 2.67", "C 2.24 0.26 1.59", "C -2.12 0.13 1.88", "C -0.77 -2.30 -1.56", "C 1.76 -2.30 0.02", "C -0.81 -2.39 1.50", "Si -2.88 0.90 0.19", "C 0.01 2.68 -1.54", "C 0.11 2.72 1.50", "Si 3.03 0.90 -0.01", "Si -2.47 -1.61 -1.47", "Si 2.51 -1.60 -1.53", "Si 2.53 -1.62 1.57"]}, "in_the_perfect_crystal": {"nearest_atoms": "4 Si at 2.00–2.03 Å", "ang_off_its_site": 0.01, "host_atoms_that_moved_over_0.3_bonds": 0, "Lowdin_charge_e": -0.68, "moment_added_to_the_cell_muB": 0.0, "charge_correction_eV": 0.29, "atoms": ["O 0.00 0.00 0.00", "Si -0.94 0.66 -1.63", "Si -0.94 0.66 1.63", "Si 1.89 0.66 0.00", "Si 0.00 -2.03 0.00", "C -0.88 2.49 -1.52", "C -0.88 2.49 1.52", "C 1.76 2.49 0.00", "C -2.65 -0.01 -1.52", "C -2.65 -0.01 1.52", "C 0.01 -0.01 -3.06", "C 2.65 -0.01 -1.54", "C 2.65 -0.01 1.54", "C 0.01 -0.01 3.06", "C -0.88 -2.51 -1.54", "C -0.88 -2.51 1.54", "C 1.78 -2.51 0.00"]}}, "run_times": ["r²SCAN relaxation of the host alone in the dipole's cell, with a search for lower electronic states, in our DFT code (896 atoms): 516 s on 32 vCPUs (AMD EPYC).", "a search of a defect's sites and shapes, with the learned potential PET-MAD, 2 runs (896 atoms): 713 to 1,081 s each on 16 vCPUs (AMD EPYC).", "r²SCAN relaxation of the defect in the dipole's cell, with a search for lower electronic states, in our DFT code, 21 runs (896 atoms): 659 to 3,399 s each on 32 vCPUs (AMD EPYC, Intel Xeon).", "relaxations with a learned potential, and not DFT, 9 runs (896 atoms): 8 to 20 s each on one shared H100.", "r²SCAN relaxation of the defect in the dipole's cell, with a search for lower electronic states, in our DFT code, 4 runs (896 atoms): 53 to 58 s each on one H100.", "r²SCAN relaxation of the host after the guest has left, in the dipole's cell, with a search for lower electronic states, in our DFT code, 2 runs (896 atoms): 872 to 951 s each on 32 vCPUs (AMD EPYC).", "r²SCAN relaxation of the host after the guest has left, in the dipole's cell, with a search for lower electronic states, in our DFT code, 4 runs (896 atoms): 34 to 40 s each on one H100.", "HSE06 single point of the defect in the dipole's cell, with a search for lower electronic states, in our DFT code, 2 runs (896 atoms): 61 to 62 s each on one H100.", "HSE06 single point of the host alone in the dipole's cell, with a search for lower electronic states, in our DFT code (896 atoms): 58 s on one H200.", "HSE06 single point of the defect in the dipole's cell, with a search for lower electronic states, in our DFT code, 3 runs (896 atoms): 60 to 65 s each on one H200.", "r²SCAN relaxation of carriers that the clean core traps, in the dipole's cell, with a search for lower electronic states, in our DFT code, 2 runs (896 atoms): 707 to 1,144 s each on 32 vCPUs (AMD EPYC).", "HSE06 single point of carriers that the clean core traps, in the dipole's cell, with a search for lower electronic states, in our DFT code (896 atoms): 91 s on one H200.", "dielectric-dependent r²SCAN hybrid single point of the defect in the dipole's cell, with a search for lower electronic states, in our DFT code (896 atoms): 87 s on one H100.", "dielectric-dependent r²SCAN hybrid single point of the host alone in the dipole's cell, with a search for lower electronic states, in our DFT code (896 atoms): 86 s on one H100.", "r²SCAN relaxation of the host alone in the perfect supercell, with a search for lower electronic states, in our DFT code (896 atoms): 455 s on 32 vCPUs (AMD EPYC).", "r²SCAN relaxation of the defect in the perfect supercell, with a search for lower electronic states, in our DFT code, 15 runs (896 atoms): 647 to 1,820 s each on 32 vCPUs (AMD EPYC, Intel Xeon).", "HSE06 single point of the defect in the perfect supercell, with a search for lower electronic states, in our DFT code, 2 runs (896 atoms): 59 to 62 s each on one H200.", "HSE06 single point of the host alone in the perfect supercell, with a search for lower electronic states, in our DFT code (896 atoms): 61 s on one H200.", "HSE06 single point of the defect in the perfect supercell, with a search for lower electronic states, in our DFT code (896 atoms): 65 s on one H100.", "dielectric-dependent r²SCAN hybrid single point of the defect in the perfect supercell, with a search for lower electronic states, in our DFT code (896 atoms): 83 s on one H200.", "dielectric-dependent r²SCAN hybrid single point of the host alone in the perfect supercell, with a search for lower electronic states, in our DFT code (896 atoms): 88 s on one H100."]}